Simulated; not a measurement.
{"formula": "CrFePt2", "space_group": "I-4m2", "property": "magnetocrystalline anisotropy and orbital moments", "method": {"name": "r²SCAN with spin–orbit coupling, in the projected form, by second variation, summed by tetrahedra", "program": "dft", "known_error": "On 20 ferromagnetic metals in our tests, given their measured structures and orders, it had the measured easy direction for 16 and the anisotropy constant within a factor of two for 10, but another order can reverse its sign. r²SCAN has no unique form for spins that can tilt. On 60 random magnets with small cells, in the DFT code but with smearing, older PAW data and coarser k-meshes, the spin–orbit part in its multicollinear form, which we trust less, differed from the projected form's by a median of 21%, and had the other sign for 6. In the projected form, second variation came within 10% of self-consistent runs for 56 of the 58 of those that had both."}, "notes": ["In the calculated order, spins are opposed in all of the Cr–Fe pairs at 2.74 Å and in none of the Cr–Cr pairs at 3.80 Å. The real crystal's pattern can be another.", "With so heavy an element, second variation can be a third off a self-consistent result.", "The anisotropy is for 0 K, and includes the dipolar energy. We haven't tested the orbital moments against measurements.", "An element's sites are numbered as they come in the structure.", "The remaining notes are on the crystal's structure and ground state.", "r²SCAN puts the magnetic metals Cr, Fe and Co too low in energy beside many of their compounds, so one that has been made can seem unstable, most of all where that element is among its competing phases.", "r²SCAN can give a metal moments that are too large, or that the real one lacks, and can choose the wrong order."], "structure": {"cell": {"a": 3.799, "c": 7.894}, "sites": [["Cr", "2a", 0, 0, 0], ["Fe", "2c", 0, 0.5, 0.25], ["Pt", "2b", 0, 0, 0.5], ["Pt", "2d", 0, 0.5, 0.75]], "relaxed_in": "r²SCAN", "starting_structure": "a calculated one from the Alexandria database"}, "values": {"anisotropy_constant_MJ_per_m3": -10.5, "anisotropy_energy_meV_per_magnetic_atom": -1.9, "easy_plane_at_right_angles_to": "c", "direction_is_clear_of_the_k_point_error": true, "orbital_moments_μB": {"spins along c": {"Cr": 0.072, "Fe": 0.077, "Pt1": 0.083, "Pt2": 0.074}, "spins along a": {"Cr": 0.051, "Fe": 0.07, "Pt1": 0.072, "Pt2": 0.076}}}, "ground_state": {"method": "r²SCAN", "program": "dft", "energy_above_hull_meV_per_atom": 82, "magnetic_order": "ferrimagnetic"}, "notes_on_the_results": {"notes": ["Spin–orbit coupling is added to the collinear state by second variation. In r²SCAN the spin moments within atomic spheres are Cr −3.14, Fe 3.33, Pt1 0.21, Pt2 0.16 μB. The magnetic atoms are taken to be those of Cr and Fe.", "The spins lie in the plane at right angles to c. Along c they cost 1.87 meV per magnetic atom more, so K = −10.54 MJ/m³, to within about 0.49 from the k-points and how they are summed.", "In meV per magnetic atom, the energy along a less that along c is made of −1.76 from spin–orbit coupling in second variation with smearing, −0.07 from removing the smearing and −0.05 from the dipolar fields between the atoms (without a sample's shape). Half the change in each element's spin–orbit energy is Cr +0.03, Fe +0.15, Pt −1.94. That splits what two elements cause together equally between them, and would add up to the first part if second order were exact.", "Orbital moments are means over a site's atoms, projected on orthogonalised (Löwdin) atomic orbitals, in second variation, and positive where parallel to the atom's spin.", "The dipolar part is summed over the spin density of the run without spin–orbit coupling. It leaves out each atom's field on itself, taking an atom to be all the points that lie nearest to it.", "In its projected form, r²SCAN sees the spin density only along the direction that is being tested, so a tilt of the spins away from that direction has no exchange field.", "The finest k-mesh has 6,912 points. The directions' energies are summed on it by tetrahedra, which have no smearing but converge more slowly with the k-mesh. The density, the spin and orbital moments and the elements' shares have a Gaussian smearing of 0.1 eV. The PAW data and the cutoff, of 627 eV, are the defaults of the DFT code."]}, "run_times": {"this_property": ["r²SCAN single point (4 atoms, 864 k-points, spin-polarised): 14 s on 4 vCPUs (Intel Xeon).", "NumPy and SciPy, dipolar sum over the spin density: 1 s on 4 vCPUs (Intel Xeon).", "r²SCAN single point with force-theorem magnetic anisotropy, continued from the converged state (4 atoms, 864 k-points, 6,912-point k-mesh for the non-self-consistent bands, spin-polarised): 2.3 min on 4 vCPUs (Intel Xeon).", "Together these used 10 vCPU-minutes."]}}